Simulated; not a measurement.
{"formula": "Sr2Ir4Ge3Sb", "space_group": "P-4m2", "property": "electric field gradients and quadrupole couplings", "method": {"name": "r²SCAN", "program": "dft", "known_error": "These runs use's own PAW data, which differ from the ground state's."}, "notes": ["The gradients are for atoms at rest. Vzz is the tensor's principal value of largest size. A coupling is the size of eQVzz/h, for the isotope's tabulated quadrupole moment Q (Stone, IAEA, INDC(NDS)-0833, 2021). A site's number counts its element's sites in the structure's order.", "Spin–orbit coupling is left out, which can move the gradients at and beside Ir and Sb. In our tests it moved some heavy elements' by next to nothing, and Bi's in Bi₂Se₃ by over half."], "caution": "Some of these results are doubtful; see the notes after them.", "values": {"sites": {"Sr": {"Vzz_1e21_V_per_m2": 2.35, "asymmetry": 0.12, "isotope": "87Sr", "quadrupole_coupling_size_MHz": 17.3, "highest_NQR_line_MHz": 2.88}, "Ir1": {"Vzz_1e21_V_per_m2": 9.5, "asymmetry": 0.0, "Vzz_axis": "along c", "isotope": "191Ir", "quadrupole_coupling_size_MHz": 187, "highest_NQR_line_MHz": 93.7}, "Ir2": {"Vzz_1e21_V_per_m2": 10.2, "asymmetry": 0.0, "Vzz_axis": "along c", "isotope": "191Ir", "quadrupole_coupling_size_MHz": 202, "highest_NQR_line_MHz": 101}, "Ir3": {"Vzz_1e21_V_per_m2": -13.5, "asymmetry": 0.94, "Vzz_axis": "along c (towards a neighbouring Ge)", "isotope": "191Ir", "quadrupole_coupling_size_MHz": 266, "highest_NQR_line_MHz": 152}, "Ge1": {"Vzz_1e21_V_per_m2": -7.27, "asymmetry": 0.0, "isotope": "73Ge", "quadrupole_coupling_size_MHz": 34.5, "highest_NQR_line_MHz": 5.74}, "Ge2": {"Vzz_1e21_V_per_m2": -5.7, "asymmetry": 0.02, "isotope": "73Ge", "quadrupole_coupling_size_MHz": 27.0, "highest_NQR_line_MHz": 4.5}, "Sb": {"Vzz_1e21_V_per_m2": -14.5, "asymmetry": 0.0, "isotope": "121Sb", "quadrupole_coupling_size_MHz": 191, "highest_NQR_line_MHz": 57.3}}}, "structure": {"cell": {"a": 4.358, "c": 10.303}, "sites": [["Sr", "2g", 0, 0.5, 0.2445], ["Ir", "1a", 0, 0, 0], ["Ir", "1b", 0.5, 0.5, 0], ["Ir", "2g", 0, 0.5, 0.6331], ["Ge", "1c", 0.5, 0.5, 0.5], ["Ge", "2g", 0, 0.5, 0.8765], ["Sb", "1d", 0, 0, 0.5]], "relaxed_in": "r²SCAN", "starting_structure": "a calculated one from the Alexandria database"}, "ground_state": {"method": "r²SCAN", "program": "dft", "energy_above_hull_meV_per_atom": 72, "magnetic_order": "none"}, "notes_on_the_results": {"notes": ["By Löwdin's projections in the DFT code, Ir1's d orbitals hold 8.11 electrons, and dxy + dx²−y² − (dxz + dyz)/2 − dz² is −0.30, with z along the axis of Vzz; Ir2's d orbitals hold 8.11 electrons, and dxy + dx²−y² − (dxz + dyz)/2 − dz² is −0.30, with z along the axis of Vzz; Ir3's d orbitals hold 8.20 electrons, and dxy + dx²−y² − (dxz + dyz)/2 − dz² is −0.03, with z along the axis of Vzz. These counts move charge from anions to cations, so they compare only between sites with like neighbours, and to about 0.03 electron. A positive imbalance makes Vzz more positive, but uneven p orbitals, which aren't counted, often outweigh it.", "The gradient at Ir1, Ir2 and Ir3 is less sure than the known error says.", "At Sr, Ge1, Ge2 and Sb, a coarser mesh of k-points may change the gradient by up to a quarter, or by 0.04 × 10²¹ V/m² where it is small.", "Where the asymmetry is near 1, Vzz's sign and axis say little."]}, "run_times": {"this_property": ["r²SCAN single point with electric field gradients (10 atoms, 2,028 k-points): 2.3 min on 4 vCPUs (Intel Xeon).", "r²SCAN single point with electric field gradients on a coarser k-mesh as a check (10 atoms, 968 k-points): 1.9 min on 4 vCPUs (Intel Xeon).", "r²SCAN single point (10 atoms, 432 k-points): 28 s on 4 vCPUs (AMD EPYC).", "Together these used 19 vCPU-minutes."]}}